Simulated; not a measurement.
{"formula": "Rb2CdZn2O4", "space_group": "C2/m", "property": "band gap", "method": {"name": "HSE06, without phonons or spin–orbit coupling, but for the values that name the coupling", "program": "dft", "known_error": "In our tests on 31 oxides and halides of Zn, Cd, Ga, In, Ge, Sn or Sb, HSE06's gap was nearly always narrower than the measured one, by 0.55 eV on average."}, "notes": ["Coordinates of k are in the reciprocal axes of the conventional cell."], "structure": {"cell": {"a": 13.864, "b": 3.394, "c": 6.435, "beta": 107.38}, "sites": [["Rb", "4i", 0.1257, 0, 0.5286], ["Cd", "2a", 0, 0, 0], ["Zn", "4i", 0.3276, 0, 1.0019], ["O", "4i", 0.2152, 0, 0.1601], ["O", "4i", 0.464, 0, 0.2006]], "relaxed_in": "r²SCAN", "starting_structure": "a calculated one from the Alexandria database"}, "values": {"band_gap_eV": 2.59, "gap_type": "indirect, but nearly direct", "valence_top_at": "zone-boundary point k = (1, 0, −0.5)", "conduction_bottom_at": "Γ", "least_direct_gap_eV": 2.62, "least_direct_gap_at": "Γ", "band_gap_with_spin_orbit_eV": 2.58}, "ground_state": {"method": "r²SCAN", "program": "dft", "energy_above_hull_meV_per_atom": 13, "band_gap_eV": 1.68, "magnetic_order": "none"}, "notes_on_the_results": {"notes": ["The gap with spin–orbit coupling is HSE06's, less the 0.01 eV that the coupling takes from the gap in r²SCAN on this structure."]}, "run_times": {"this_property": ["HSE06 single point with band energies (9 atoms, 80 k-points, bands at 2 k-points): 28 s on 16 vCPUs (Intel Xeon).", "r²SCAN+SOC single point with band energies (9 atoms, 80 k-points, with a search for the band edges over many further k-points): 20 s on 16 vCPUs (Intel Xeon).", "Together these used 13 vCPU-minutes.", "Of these, the runs added for a study of the band edges with spin–orbit coupling (methods run: r²SCAN+SOC) used 5.3 vCPU-minutes.", "A calculation may also rest on runs that weren't added for it."]}}